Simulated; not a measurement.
{"formula": "NaZnZr2F11", "space_group": "C2/m", "property": "lattice thermal conductivity", "of": {"temperature_K": 300}, "method": {"name": "harmonic phonons by finite displacements in r²SCAN", "program": "Our DFT code for the forces and phonopy 4.13 for the interpolation, with our own scripts for the force constants and sums", "known_error": "In our tests of r²SCAN, 11 of 136 crystals with a measured structure had an imaginary mode, and in 7 crystals whose lowest mode was at 20i to 73i cm⁻¹, VASP's lay within 9 cm⁻¹ of it."}, "notes": ["Wavevectors q are in the reciprocal axes of the conventional cell.", "The remaining notes are on the crystal's structure and ground state.", "The gap of a halide in r²SCAN is typically 25 to 35% too narrow, by our tests."], "values": {"conductivity_W_per_m_K": null}, "structure": {"cell": {"a": 9.111, "b": 6.712, "c": 7.77, "beta": 116.36}, "sites": [["Na", "2a", 0, 0, 0], ["Zn", "2c", 0, 0, 0.5], ["Zr", "4i", 0.4935, 0, 0.764], ["F", "2d", 0, 0.5, 0.5], ["F", "4g", 0, 0.3277, 0], ["F", "4i", 0.2456, 0, 0.6506], ["F", "4i", 0.2673, 0, 0.1068], ["F", "8j", 0.0171, 0.2043, 0.3133]], "relaxed_in": "r²SCAN", "starting_structure": "a measured one from the Crystallography Open Database"}, "ground_state": {"method": "r²SCAN", "program": "our DFT code", "energy_above_hull_meV_per_atom": 4, "magnetic_order": "none"}, "notes_on_the_results": {"notes": ["No conductivity was calculated, since the Boltzmann equation needs every phonon to be real.", "There are imaginary modes at 6 of the 6 wavevectors that were calculated. The lowest calculated mode is 69i cm⁻¹ at q = (1/2, 1/2, 1/2). It has 93% of its kinetic energy on Na, and moves the atoms mostly along c. Na moves furthest. So the crystal would distort at 0 K, unless zero-point motion prevents it. Heat can make such a structure stable, which harmonic phonons can't show."]}, "run_times": {"this_property": ["Our DFT code, r²SCAN single point, 35 runs (15 atoms, 4×4×4 k-mesh): 12 to 20 s each on 4 vCPUs (AMD EPYC), summing to 9.8 min.", "Our DFT code, r²SCAN single point, 93 runs (30 atoms, 32 k-points): 8 to 16 s each on 16 vCPUs (AMD EPYC), summing to 18 min.", "Our DFT code, r²SCAN DFPT permittivity and Born charges with their ground state (15 atoms, 48 k-points, further k-points of its own for the field's response): 9 s on 16 vCPUs (AMD EPYC).", "phonopy, phonon spectrum and thermal properties from given force constants (15 atoms): 5 s on 4 vCPUs (AMD EPYC).", "phonopy, phonon density of states from given force constants (15 atoms): 3 s on 4 vCPUs (AMD EPYC).", "Together these used 5.5 vCPU-hours."]}}